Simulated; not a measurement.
{"formula": "Sc6Sb3AsSe2", "space_group": "C2/m", "property": "Mössbauer parameters", "of": {"nucleus": "121Sb"}, "method": {"name": "r²SCAN", "program": "dft", "known_error": "In our tests its isomer shifts missed 16 measured ones by 0.5 mm/s on average, and its quadrupole couplings missed 83 measured ones of various elements, three of them Sb's, by 10% in the median."}, "notes": ["The parameters are for atoms at rest. Velocities are for the γ ray of 37.13 keV. The coupling is eQVzz, for the ground level's tabulated quadrupole moment Q of −543 mb (Stone, IAEA, INDC(NDS)-0833, 2021). A site's number counts its element's sites in the structure's order.", "The isomer shift is against InSb, from the density at the nucleus by a straight line that is fitted to the measured shifts of 16 sites. In our tests that line put InSb itself at +0.47 mm/s, and not at zero. How well it ranks similar crystals hasn't been tested.", "Spin–orbit coupling is left out, which can move the gradients at and beside Sb. In our tests it moved some heavy elements' by next to nothing, and Bi's in Bi₂Se₃ by over half."], "values": {"sites": {"Sb1": {"isomer_shift_mm_per_s": 1.43, "quadrupole_coupling_mm_per_s": -1.02, "Vzz_1e21_V_per_m2": 2.32, "asymmetry": 0.63, "Vzz_axis": "towards a neighbouring Sc"}, "Sb2": {"isomer_shift_mm_per_s": 1.43, "quadrupole_coupling_mm_per_s": 0.71, "Vzz_1e21_V_per_m2": -1.61, "asymmetry": 0.09, "Vzz_axis": "at 12° to its shortest bond (to Sc)"}}, "mean_isomer_shift_mm_per_s": 1.43}, "structure": {"cell": {"a": 6.929, "b": 12.005, "c": 6.987, "beta": 109.22}, "sites": [["Sc", "4i", 0.2537, 0, 0.7372], ["Sc", "8j", 0.2408, 0.3372, 0.7344], ["Sb", "2a", 0, 0, 0], ["Sb", "4g", 0, 0.3306, 0], ["As", "2d", 0, 0.5, 0.5], ["Se", "4h", 0, 0.1659, 0.5]], "relaxed_in": "r²SCAN", "starting_structure": "a calculated one from the Alexandria database"}, "ground_state": {"method": "r²SCAN", "program": "dft", "energy_above_hull_meV_per_atom": 25, "magnetic_order": "none"}, "notes_on_the_results": {"notes": ["By Löwdin's projections, Sb1's valence shell holds 1.59 s and 4.08 p electrons, of which the p orbital along the axis of Vzz holds 1.36 electrons, and the two across it 1.36 each on average; Sb2's valence shell holds 1.59 s and 4.08 p electrons, of which the p orbital along the axis of Vzz holds 1.37 electrons, and the two across it 1.36 each on average. These counts move charge from anions to cations, so they compare only between sites with like neighbours, and to about 0.03 electron. In our tests an imbalance of under 0.2 electron followed the gradient poorly. In a few test crystals an s electron was worth about −19 mm/s of shift, and a p electron +1."]}, "run_times": {"this_property": ["r²SCAN single point with electric field gradients, 2 runs (12 atoms): 16 s (288 k-points) and 29 s (9×9×9 k-mesh) on 16 vCPUs (AMD EPYC).", "r²SCAN single point (12 atoms, 288 k-points): 26 s on 16 vCPUs (AMD EPYC).", "Together these used 19 vCPU-minutes."]}}